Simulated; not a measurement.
{"formula": "Ag2Al2TeSe3", "space_group": "C2", "property": "point defect", "of": {"defect": "Sr on Ag's site"}, "method": {"name": "HSE06 supercell at one k-point, with the atoms held where r²SCAN+rVV10 left them after a search in PBEsol, and corrected for its size", "program": "VASP 6.6.1, with our DFT code for the band gap and the permittivities, and pydefect 0.10.1 for the correction"}, "notes": ["Charges from +1 to −1 were calculated, in a supercell of 48 atoms whose images lie 11.1 Å apart. There, at one mean-value k-point, away from Γ, VASP relaxed eleven defect structures with PBEsol, and then, with r²SCAN+rVV10, the best at each charge that the defect held. A relaxation stops, often at its first step in the second functional, once it is predicted to gain under 4 meV more in the first or 8 meV in the second, and that gain is counted. One that runs out of steps may have up to 50 meV left. The size correction (after Kumagai and Oba) uses a static permittivity of 8.4 to 8.9 by axis.", "Only the nearest neighbours are listed, so longer bonds may be left out.", "A shallow level's depth isn't the hybrid's own, since the model takes its mass and permittivity from the study in r²SCAN.", "The remaining notes are on the crystal's structure and ground state.", "r²SCAN+rVV10 puts Cu's and Ag's filled d levels too high, so such a compound's gap is typically 0.6 to 1.1 eV too narrow, and can close."], "caution": "Some of these results are doubtful; see the notes after them.", "structure": {"cell": {"a": 12.573, "b": 6.013, "c": 6.137, "beta": 117.71}, "sites": [["Ag", "4c", 0.133, 0, 0.873], ["Al", "4c", 0.129, 0.5251, 0.3892], ["Te", "2a", 0, 0.2886, 0], ["Se", "2b", 0, 0.7369, 0.5], ["Se", "4c", 0.2495, 0.2697, 0.7107]], "relaxed_in": "r²SCAN+rVV10", "starting_structure": "a calculated one from the Open Quantum Materials Database"}, "values": {"host_band_gap_eV": 2.19, "stable_charges": [1, 0], "transition_levels": [{"charges": "+1/0", "above_valence_band_eV": 2.16, "below_conduction_band_eV": 0.03, "kind": "shallow donor"}]}, "ground_state": {"method": "r²SCAN+rVV10", "program": "our DFT code", "energy_above_hull_meV_per_atom": 29, "magnetic_order": "none"}, "notes_on_the_results": {"notes": ["VASP then ran HSE06 on three of the defect's structures and on the perfect cell, with the atoms held. Those are the states that were stable in r²SCAN or might become so, and the hybrid hasn't tested any other charge. The valence-band top is the perfect cell's highest level, moved by r²SCAN's step from its k-point to the true top, and the gap of 2.2 eV is HSE06's by our DFT code. These values leave out spin–orbit coupling, which narrows the ground state's gap by 0.06 eV.", "As the Fermi level rises through the gap, the defect's charge goes from +1 to 0. (+1/0) is shallow: no deeper state of its electron was found, and a hydrogen-like model with a calculated band mass of 0.17 free-electron masses binds it by roughly 0.03 eV. No negative state was found to be stable in the gap.", "Counting from the valence-band top, the study from r²SCAN+rVV10's energies, in the same gap, has (+1/0) shallow, about 0.03 eV from the conduction-band bottom by a hydrogen-like model.", "At a charge of +1, it has 3 Se at 2.89 to 2.95 Å, 2 Te at 3.21 to 3.66 Å and 1 Ag at 3.47 Å, where Ag had 3 Se at 2.64 to 2.67 Å and 1 Te at 2.76 Å, and lies 0.7 Å off the site.", "At a charge of −1 at least one starting structure didn't settle, or rearranged the whole cell, and is left out."], "on_the_method": {"known_error": "Twenty donors' levels were 0.13 eV from measured ones on average, but the eight deeper than 0.1 eV were 0.3 off and the worst 1.2."}}, "run_times": {"this_property": ["Our DFT code, r²SCAN single point, 2 runs (8 atoms): 8 s (50 k-points) and 30 s (200 k-points) on 4 vCPUs.", "Our DFT code, r²SCAN single point with band energies, 2 runs (8 atoms, 50 k-points): 9 s (bands at 5 k-points) and 18 s (bands at 106 k-points) on 4 vCPUs (AMD EPYC).", "Our DFT code, HSE06 single point with band energies (8 atoms, 50 k-points, bands at 3 k-points): 92 s on 16 vCPUs (AMD EPYC).", "Our DFT code, r²SCAN single point with band energies (8 atoms, 5×5×5 k-mesh, bands at 4 k-points): 18 s on 4 vCPUs (AMD EPYC).", "Our DFT code, r²SCAN DFPT Γ-point phonons, permittivity and Born charges with their ground state (8 atoms, 75 k-points, 7×7×7 k-mesh for the density and further k-points of its own for the field's response): 78 s on 16 vCPUs (AMD EPYC).", "pydefect, finite-size charge corrections, 11 runs: 2 to 4 s each on 4 vCPUs (AMD EPYC), summing to 35 s.", "Its runs, timed or not, include those on the perfect crystal, and the semilocal search for the defect's structures."]}}